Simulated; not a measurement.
{"formula": "Mg(HSeO3)2·4H2O", "space_group": "C2/c", "property": "relaxed structure and formation energy", "method": {"name": "r²SCAN+rVV10", "program": "dft", "known_error": "On molecular and organic crystals with hydrogen in our tests, none with a Hubbard U, it put 14 formation energies 0.1 eV per atom below their measured enthalpies, and made volumes 5% too small, on average. Its competing phases and elements may have used any of our builds. Put on one zero, their energies agreed within 0.13 meV per atom in nine of ten, but about one magnetic run in fifty ended in another state."}, "notes": ["A learned potential took the relaxation's first steps, and DFT finished it. No distortion of lower symmetry was looked for, except any that an order of spins or orbitals brings, so the crystal may be unstable against one.", "The hull is built from a list of measured and predicted phases of these elements, in the same method. Most of those were relaxed by a learned potential and then loosely by DFT, which in a few left the potential's cell as it was.", "The formation energy leaves out zero-point energy, which matters with so much hydrogen.", "A label such as H1 counts that element's sites, in the structure's order.", "The formation energy is relative to hcp Mg, H₂ molecules, trigonal Se and O₂ molecules.", "Our list of phases has no other structure of this formula, so none was compared.", "The gap in r²SCAN+rVV10 is typically 20 to 30% too narrow, by our tests."], "values": {"formation_energy_eV_per_atom": -1.212, "energy_above_hull_meV_per_atom": 0, "cohesive_energy_eV_per_atom": 3.78, "band_gap_eV": 5.36, "gap_is_direct": true, "least_direct_gap_eV": 5.36, "density_g_per_cm3": 2.48, "volume_Å3_per_atom": 10.24, "magnetic_order": "none", "dimensions_of_bonding": 1, "is_polar": false, "nearest_neighbours_Å": {"H–O": 0.98, "Se–O": 1.67, "Mg–O": 2.01}, "neighbours": {"Mg": "6 O at 2.01 to 2.10 Å [MgO₆ octahedron]", "H1, H2, H4 and H5": "1 O at 0.98 to 1.01 Å, facing 1 O at 1.63 to 1.70 Å (O–H···O 173 to 176°)", "H3": "1 O at 0.98 Å, facing 1 O at 1.77 Å (O–H···O 177°)", "Se": "3 O (1 at 1.67, 1 at 1.68 and 1 at 1.79 Å) [SeO₃ trigonal pyramid]", "O1 and O2": "2 H at 0.98 to 0.99 Å (108 to 109° apart) and 1 Mg at 2.01 to 2.02 Å", "O3": "1 H at 1.63 Å (bonded to another atom), 1 Se at 1.68 Å and 1 Mg at 2.10 Å", "O4": "1 Se at 1.67 Å and 1 Mg at 2.07 Å", "O5": "2 H at 0.98 and 0.99 Å (106° apart)", "O6": "1 H at 1.01 Å and 1 Se at 1.79 Å"}, "lowest_mixture_of_other_formulas": [{"formula": "MgSeO3·6H2O", "space_group": "R3", "share_of_atoms": 0.667, "formation_energy_eV_per_atom": -1.248, "structure_is_from": "the Materials Project"}, {"formula": "H2SeO3", "space_group": "P2_12_12_1", "share_of_atoms": 0.174, "formation_energy_eV_per_atom": -0.918, "structure_is_from": "the Materials Project"}, {"formula": "Mg(HSeO3)2", "space_group": "P2_1/c", "share_of_atoms": 0.159, "formation_energy_eV_per_atom": -1.36, "structure_is_from": "the Materials Project"}], "energy_above_that_mixture_meV_per_atom": -3}, "structure": {"cell": {"a": 14.54, "b": 7.403, "c": 10.939, "beta": 126.89}, "sites": [["Mg", "4e", 0, 0.0313, 0.25], ["H", "8f", 0.0596, 0.3809, 0.3328], ["H", "8f", 0.0618, 0.3195, 0.8316], ["H", "8f", 0.176, 0.4317, 0.064], ["H", "8f", 0.1792, 0.2291, 0.2272], ["H", "8f", 0.2323, 0.4878, 0.9834], ["Se", "8f", 0.1377, 0.135, 0.6131], ["O", "4e", 0, 0.3031, 0.25], ["O", "4e", 0, 0.7581, 0.25], ["O", "8f", 0.1129, 0.037, 0.1898], ["O", "8f", 0.1398, 0.0339, 0.4782], ["O", "8f", 0.1579, 0.4687, 0.9658], ["O", "8f", 0.2108, 0.3545, 0.2399]], "relaxed_in": "r²SCAN+rVV10", "before_relaxation": {"source": "a calculated one from the Materials Project", "space_group": "C2/c", "cell": {"a": 14.802, "b": 7.647, "c": 11.199, "beta": 127.77}, "sites": [["Mg", "4e", 0, 0.0354, 0.25], ["H", "8f", 0.0592, 0.3793, 0.3333], ["H", "8f", 0.0623, 0.3111, 0.8308], ["H", "8f", 0.1732, 0.4293, 0.0562], ["H", "8f", 0.1798, 0.2321, 0.2216], ["H", "8f", 0.2279, 0.4858, 0.9759], ["Se", "8f", 0.1373, 0.1279, 0.6148], ["O", "4e", 0, 0.3018, 0.25], ["O", "4e", 0, 0.7667, 0.25], ["O", "8f", 0.1123, 0.0451, 0.1875], ["O", "8f", 0.1438, 0.0352, 0.4822], ["O", "8f", 0.1536, 0.4643, 0.9574], ["O", "8f", 0.2106, 0.3547, 0.23]]}}, "notes_on_the_results": {"notes": ["Through its 6 O, Mg shares corners with 4 Se. Through its 3 O, Se shares corners with 2 Mg.", "The strongest bonds, judged by their lengths, form chains and separate H₂O groups, and the shortest contact between those is H–O at 1.63 Å. That joins two of one kind of part, and not parts of different kinds. Between atoms other than H it is O–O at 2.63 Å.", "The relaxed crystal is itself among the listed phases, one from the Materials Project, and the Materials Project or the COD lists a sample in its space group.", "No moments survive from a start with parallel spins.", "The band gap is direct, at a point near k = (0, 0.43, 0). The valence bands are as high at the zone-boundary point k = (0.5, 0.5, −0.5), to within 0.01 eV. Here k is in the reciprocal axes of the conventional cell."]}, "run_times": {"relaxation_and_ground_state": ["The learned potential PET-MAD, first guess at the structure, which DFT may not use (46 atoms): 19 s on 4 vCPUs (AMD EPYC).", "r²SCAN+rVV10 single point (46 atoms, 18 k-points, spin-polarised): 12 s on 16 vCPUs (AMD EPYC).", "r²SCAN+rVV10 relaxation, 2 runs (46 atoms): 18 s (18 k-points, 11 steps) and 19 s (96 k-points, 2 steps) on 16 vCPUs (AMD EPYC).", "r²SCAN+rVV10 single point with band energies, 3 runs (46 atoms, 24 k-points): from 11 s (bands at 45 k-points) to 20 s (bands at 67 k-points) on 16 vCPUs (AMD EPYC), summing to 43 s.", "Together these used 26 vCPU-minutes."]}}